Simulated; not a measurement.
{"formula": "CaPd6Sb", "space_group": "P4/mmm", "property": "plasma frequency and Fermi velocity", "method": {"name": "r²SCAN", "program": "The DFT code and BoltzTraP2 26.3.1", "known_error": "In our tests on 28 metals, its plasma frequencies missed the measured ones by 13% in the median and were mostly too high, most of all in the magnets Fe and FeSn, at 1.7 and 2.6 times the measured."}, "notes": ["BoltzTraP2 interpolated the bands from 369 irreducible k-points. The sums over the Fermi surface are at 300 K, without spin–orbit coupling. The plasma frequency is Drude's, unscreened. All electrons are taken to have one mean free path λ, which isn't calculated. Correlations that make electrons heavier are left out."], "values": {"plasma_frequency_eV": 3.91, "rms_fermi_velocity_1e5_m_per_s": 4.99, "resistivity_times_mean_free_path_1e-16_ohm_m2": 18.5, "lowest_plasma_frequency_eV": 3.59, "highest_plasma_frequency_eV": 4.46, "resistivity_times_mean_free_path_along_best_axis_1e-16_ohm_m2": 14.4, "resistivity_times_mean_free_path_along_worst_axis_1e-16_ohm_m2": 21.5}, "structure": {"cell": {"a": 4.083, "c": 7.987}, "sites": [["Ca", "1a", 0, 0, 0], ["Pd", "1c", 0.5, 0.5, 0], ["Pd", "1d", 0.5, 0.5, 0.5], ["Pd", "4i", 0, 0.5, 0.2628], ["Sb", "1b", 0, 0, 0.5]], "relaxed_in": "r²SCAN", "starting_structure": "a calculated one from the Alexandria database"}, "ground_state": {"method": "r²SCAN", "program": "dft", "energy_above_hull_meV_per_atom": 35, "magnetic_order": "none"}, "notes_on_the_results": {"notes": ["The plasma frequency is 3.59 eV in the ab plane and 4.46 along c, with a root mean square of 3.91. On their own k-mesh, these sums have 0.39 states per eV and atom at the Fermi level.", "The resistivity times λ is 21.5 × 10⁻¹⁶ Ω m² in the ab plane and 14.4 along c, with a harmonic mean of 18.5."]}, "run_times": {"this_property": ["r²SCAN single point with band energies, 2 runs (8 atoms, 384 k-points): 11 s (bands at 65 k-points) and 12 s (bands at 160 k-points) on 4 vCPUs (AMD EPYC).", "r²SCAN single point with band energies, 3 runs (8 atoms, 384 k-points): from 12 s (bands at 369 k-points) to 13 s (bands at 320 k-points) on 16 vCPUs (AMD EPYC), summing to 38 s.", "BoltzTraP2, band interpolation and Boltzmann transport, 3 runs (8 atoms, 7 bands): from 8 s (65 irreducible k-points) to 9 s (160 irreducible k-points) on 4 vCPUs (AMD EPYC), summing to 25 s.", "Together these used 13 vCPU-minutes."]}}